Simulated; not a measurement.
{"title": "Selective deposition: a molecule's loss from a full layer of BuNH₂ [butylamine] on amorphous HfO₂ with 6.7 OH per nm², by H₂O [water]", "notation": "A star marks what is bound to the surface. Where an atom or a bond is called the face's, it may be the layer's.", "scope": "Only a few sorts of loss were searched, and “the by-product” is whatever leaves the layer. No other isomer of what leaves was searched.", "series": [{"series": "Selective deposition: a molecule's loss from a layer of BuNH₂ [butylamine] on each surface, by H₂O [water]", "what_changes": "the surface"}, {"series": "Selective deposition: a molecule's loss from a layer of each inhibitor on amorphous HfO₂ with 6.7 OH per nm², by H₂O [water]", "what_changes": "the inhibitor"}, {"series": "Selective deposition: a molecule's loss from a layer of BuNH₂ [butylamine] on amorphous HfO₂ with 6.7 OH per nm², by each co-reactant", "what_changes": "the co-reactant"}], "method": {"slab": "The slab was cut from a glass that the learned potential PET-MAD-S 1.6 quenched from the melt, and that r²SCAN+rVV10 relaxed to zero stress. Its lower part is held, and carries three split water molecules. That potential placed the water, and annealed the slab, and r²SCAN+rVV10 then chose among several forms. It carries a layer of C₄H₁₀N from BuNH₂, held by N–Hf bonds, in place of some of the face's OH (BuNH₂ + OH* → C₄H₁₀N* + H₂O), with 5 in the cell, or 4.2 per nm². Learned potentials proposed that packing, and it's full by our own criterion. For each sort of loss up to three molecules were tried, from the half that the potential finds better held (or the nearest pairs, for a disulfide), and the easiest is given. A weaker one may go sooner, and the last ones later. For this record DFT relaxed all but the 49 held atoms of the slab's 170 (Hf₂₈C₂₀H₅₉N₅O₅₈), in a periodic cell of 11.05 by 10.82 Å at 92° (1.19 nm²) that is 32.5 Å high.", "dft": "Plane-wave PAW DFT, with a cutoff of 540 eV (around which the plane waves fade out), the Γ point alone, Gaussian smearing of 0.01 eV and a dipole correction. Each gas is one molecule in a box, at the same cutoff. Structures were converged on r²SCAN+rVV10's own forces, to 0.03 eV/Å unless a doubt says otherwise, by our optimiser, in which a learned potential only chooses the next point. Each energy is then a single point with a search for lower electronic states, magnetic ones included. The values in HSE06-D3(BJ), optB88-vdW, rev-vdW-DF2 and ωB97M-V are such single points on r²SCAN+rVV10's structures, and not those methods' own minima or saddles.", "search_for_poses": "The bound state is the lowest unreacted one that the searches for reactions met, so only places near the reacting sites were tried.", "search_for_reactions": "The sorts of reaction were chosen by rule, from the molecule's groups and the face's sites. Each was searched with the potential PET-MAD (PET-MAD-S 1.6, learned from r²SCAN without spin), with D3(BJ) added, from many docked starts at a few sites of each kind, by climbing from half-made bonds and by driving them. DFT followed the likeliest paths of the likeliest sorts, going by their tops and by how firmly their products are held. A product is its own path's, and a lower one may lie at another site. A saddle has a negative curvature in DFT, and was followed down on both sides. No barrier was searched for between the gas, the bound state and a path's own start. A lower path, or another reaction altogether, may exist.", "warnings": "The optimiser's points go through the program's interface for dynamics, which can warn of a trajectory's energy whenever the search jumps to an unrelated structure. A real change of electronic state at a given structure shows against its single point, and is then listed as a doubt.", "states": "All of these are r²SCAN+rVV10's, unless a key names another method. An atom's number is its place in the cell, and a bonded neighbour is any atom within about 1.3 times the sum of the covalent radii, which at a saddle can be a mere contact. Energies count from the surface before the step, with any arriving gas far away. An imaginary wavenumber is from DFT's curvature along a direction that the optimiser's model gave, so its size is a lower limit. A slab's gap and edges are those of the whole thin slab at its k-points, surface states and underside included, so they aren't the material's own. Where a molecule has no bound empty level, its LUMO is a state of its box. The dipole is the whole cell's, and is positive where its positive end is on top. Positions are those of the molecule and the atoms that hold it, with the vacuum along +z."}, "known_errors": ["This method's transition states missed our check against measurements: r²SCAN+rVV10 put 18 of 19, mostly of small molecules on silicon and metals, lower against the gas than experiments do, and was off by 0.38 eV on average (76% of their mean size, or 3.7 decades in a rate at 250 °C), and rev-vdW-DF2 by 0.30 eV (59%). A second check judged r²SCAN+rVV10's mean errors by pass marks that we fixed beforehand. Its measurements are mostly of small molecules, and its desorptions mostly of weakly bound ones, near 200 K. The 55 free-energy barriers to desorption from metals were 22% off, mostly too high, which passes, but is no better than guessing one value for all (rev-vdW-DF2 was 30% off, mostly too low, and misses). Without Au and Ag r²SCAN+rVV10's error is 32%, which would miss. The 31 on bare oxides and graphite were 18% off, which passes (rev-vdW-DF2 was 29% off, and misses). The 20 prefactors of desorption were 1.5 decades off, mostly too high, which only just passes, but is no better than guessing one value for all. The 16 free-energy barriers to a first reaction on metals were 26% off, mostly too low, which misses (rev-vdW-DF2 was 26% off, mostly too low, and misses). The 14 free-energy barriers to a layer's decomposition on metals were 51% off, mostly too high, which misses, and is no better than guessing one value for all (rev-vdW-DF2 was 50% off, and misses). The worst was four times too high, in a perfect layer that left its fragments no free site, and 3 more layers gave no value. The 10 chances that a precursor reacts at a collision were 4.2 decades off, too high in 8, which misses, and is no better than guessing one value for all (rev-vdW-DF2 was 4.0 decades off, too high in 8, and misses). About half of those references are our estimates from the dose that saturates a face, whereas the calculation is for its best site. The 12 chances that H₂ or CH₄ reacts at a collision with a metal were 1.6 decades off, too high in 12, which passes (rev-vdW-DF2 was 1.0 decades off, too high in 10, and passes). The 43 full layers' densities were 27% off, which misses. On metals the outcome was right for 42 of 43 molecules that react on heating, and 18 of 27 that leave whole, which misses. Another 5 of its slowest cases hadn't ended. No rate was checked for a precursor of Mo, Ru or Hf, on a native oxide, or for any precursor on a layer.", "Outside the rates, energies are electronic ones, extrapolated to no smearing, with no zero-point, thermal or entropy terms and no spin–orbit coupling. They hold for this slab and coverage, and the slab's size wasn't varied for this case.", "The layer is one small, perfect patch, and its neighbours' rearranging adds noise to every energy. A molecule beside a gap, a step or an earlier loss may go much sooner. One that has made further bonds to the face or to its neighbours, which this layer leaves out, may go much later.", "These are calculated steps on ideal slabs, and no forecast of whether or where a film grows, even where the methods agree. A rule that we built on such steps called 22 of 50 published cases of selective deposition rightly (44%), where always saying “no selectivity” gets 25."], "doubts": ["This is one patch of 1.2 nm² of one glass, whose sites differ from each other and from other patches'."], "binding": {"value": {"quantity": "adsorption energy, which is negative where it binds. With its sign turned it's the barrier to desorption, if none lies in the way of adsorption", "eV": {"r²SCAN+rVV10": -0.87, "HSE06-D3(BJ)": -0.79, "optB88-vdW": -0.79, "rev-vdW-DF2": -0.75, "ωB97M-V": -0.74}, "agreement": "The slab's 5 methods with dispersion agree on the sign, and span 0.13 eV, or 15% of r²SCAN+rVV10's value."}, "held_by": "1 hydrogen bond between its H and the face's N, 2 hydrogen bonds between its O and the face's H and 1 hydrogen bond between its H and the face's O", "shortest_distances_Å": {"its H to the face's N": 1.58, "its O to the face's H": 1.63, "its H to the face's O": 2.23}, "its_most_stretched_bond": "O–H, by 9%", "states": {"the surface alone": {"bonded_neighbours_Å": {"H95": "O76 0.97", "N115": "H125 1.02, C114 1.45, Hf71 2.09"}, "bader_charges_e": {"H95": 0.59, "N115": -1.32}, "gap_eV": {"r²SCAN+rVV10": 3.69, "HSE06-D3(BJ)": 4.6}, "band_edges_from_the_vacuum_eV": {"r²SCAN+rVV10": {"highest_filled": -4.71, "lowest_empty": -1.02}, "HSE06-D3(BJ)": {"highest_filled": -5.29, "lowest_empty": -0.68}}, "dipole_e_Å": 0.71}, "the free molecule": {"bonded_neighbours_Å": {"O171": "H172 0.96, H173 0.96", "H173": "O171 0.96"}, "bader_charges_e": {"O171": -1.13, "H173": 0.57}, "homo_lumo_gap_eV": {"r²SCAN+rVV10": 7.22, "HSE06-D3(BJ)": 7.97}}, "the bound molecule": {"bonded_neighbours_Å": {"H95": "O76 1.00", "N115": "H125 1.02, C114 1.46, Hf71 2.12", "O171": "H172 0.97, H173 1.04", "H173": "O171 1.04"}, "bader_charges_e": {"H95": 0.64, "N115": -1.3, "O171": -1.26, "H173": 0.6, "sum over the atoms from the gas": -0.07}, "gap_eV": {"r²SCAN+rVV10": 3.95, "HSE06-D3(BJ)": 4.98}, "dipole_e_Å": 0.65}}, "vibrations": {"method": "r²SCAN+rVV10, harmonic, with imaginary wavenumbers written as negative", "moving_atoms": "H5NO", "zero_point_energy_less_the_reactants_eV": 0.09, "wavenumbers_per_cm": [3674, 3394, 3249, 2976, 2244, 1639, 1315, 1278, 1186, 1051, 921, 828, 813, 743, 640, 528, 496, 416, 258, 207, 128]}, "positions_Å": "Hf71 7.52 6.60 15.36; O76 6.14 10.85 16.65; H95 5.74 9.93 16.72; C114 8.07 8.13 18.07; N115 7.16 7.24 17.34; H125 6.69 6.60 17.97; O171 4.98 8.50 16.63; H172 4.73 8.28 15.71; H173 5.83 7.97 16.89"}, "reactions": [{"sort": "the group's replacement by the co-reactant", "equation": "C₄H₁₀N* + H₂O → BuNH₂ + OH*", "reacting_bonds": {"where_the_path's_search_began": "at a Hf atom bonded to two N and four O, for the third molecule that was tried", "bonds_to_form": ["H172–N100", "O171–Hf73"], "bonds_to_break": ["O171–H172"], "bonds_free_to_break_or_stay": ["N100–Hf64", "N100–Hf73"]}, "outcome": "One saddle was found on the path.", "doubts": ["Some of these results are doubtful; see the notes after them."], "values": [{"quantity": "barrier, from the bound molecule to the highest saddle", "eV": {"r²SCAN+rVV10": 0.97, "HSE06-D3(BJ)": 1.0, "optB88-vdW": 0.96, "rev-vdW-DF2": 0.92, "ωB97M-V": 0.99}, "agreement": "The slab's 5 methods with dispersion span 0.08 eV, or 8% of r²SCAN+rVV10's value."}, {"quantity": "energy of the highest saddle, from the reactants apart", "eV": {"r²SCAN+rVV10": 0.1, "HSE06-D3(BJ)": 0.21, "optB88-vdW": 0.16, "rev-vdW-DF2": 0.17, "ωB97M-V": 0.26}, "agreement": "The slab's 5 methods with dispersion agree on the sign, and span 0.16 eV, or 160% of r²SCAN+rVV10's value."}, {"quantity": "reaction energy with all the products on the surface, from the reactants apart", "eV": {"r²SCAN+rVV10": -0.87, "HSE06-D3(BJ)": -0.76, "optB88-vdW": -0.72, "rev-vdW-DF2": -0.68, "ωB97M-V": -0.74}, "agreement": "The slab's 5 methods with dispersion agree on the sign, and span 0.19 eV, or 22% of r²SCAN+rVV10's value."}, {"quantity": "reaction energy with the by-product in the gas, from the reactants apart", "eV": {"r²SCAN+rVV10": -0.13, "HSE06-D3(BJ)": -0.02, "optB88-vdW": 0.03, "rev-vdW-DF2": -0.15, "ωB97M-V": 0.0}, "agreement": "The slab's 5 methods with dispersion lie on both sides of zero, and span 0.18 eV, or 138% of r²SCAN+rVV10's value."}, {"quantity": "desorption energy of the by-product, which includes the surface's relaxation afterwards, with no barrier searched for", "eV": {"r²SCAN+rVV10": 0.74, "HSE06-D3(BJ)": 0.75, "optB88-vdW": 0.75, "rev-vdW-DF2": 0.53, "ωB97M-V": 0.74}, "agreement": "The slab's 5 methods with dispersion agree on the sign, and span 0.22 eV, or 30% of r²SCAN+rVV10's value."}], "states": [{"state": "the path's start", "is": "a minimum", "energy_eV": 0.0, "lengths_Å": {"H172–N100": 2.4, "O171–Hf73": 2.49, "O171–H172": 0.97, "N100–Hf64": 2.24, "N100–Hf73": 2.36}, "other_bonds_since_the_reactants": "O51–Hf55 formed, and Hf24–O51 parted"}, {"state": "the saddle", "is": "a saddle", "energy_eV": 0.1, "lengths_Å": {"H172–N100": 1.61, "O171–Hf73": 2.37, "O171–H172": 1.02, "N100–Hf64": 2.26, "N100–Hf73": 2.65}, "angles_deg": {"O171–H172–N100": 152, "Hf64–N100–H172": 154, "Hf73–N100–H172": 63, "H172–O171–Hf73": 79, "N100–Hf73–O171": 61}, "imaginary_wavenumber_per_cm": 46, "bonded_neighbours_Å": {"Hf64": "O57 2.08, O58 2.08, O74 2.16, O68 2.21, O46 2.26, O81 2.35, N100 2.26", "Hf73": "O66 1.97, O51 1.98, O58 2.08, O76 2.31, O171 2.37, N130 2.31, N100 2.65", "N100": "H110 1.02, C99 1.49, Hf64 2.26, Hf73 2.65", "O171": "H173 0.97, H172 1.02, Hf73 2.37", "H172": "O171 1.02"}, "bader_charges_e": {"Hf64": 2.71, "Hf73": 2.68, "N100": -1.29, "O171": -1.24, "H172": 0.6}, "gap_eV": {"r²SCAN+rVV10": 3.7, "HSE06-D3(BJ)": 4.7}, "dipole_e_Å": 0.6, "other_bonds_since_the_reactants": "O51–Hf55 formed, and Hf24–O51 parted"}, {"state": "the path's end", "is": "a minimum", "energy_eV": -0.87, "lengths_Å": {"H172–N100": 1.03, "O171–Hf73": 2.06, "O171–H172": 1.71, "N100–Hf64": 2.32, "N100–Hf73": 3.5}, "bonded_neighbours_Å": {"Hf64": "O57 2.06, O58 2.08, O68 2.15, O74 2.19, O46 2.26, O81 2.34, N100 2.32", "Hf73": "O66 1.94, O51 2.01, O171 2.06, O58 2.07, O76 2.38, N130 2.36", "N100": "H110 1.02, H172 1.03, C99 1.48, Hf64 2.32", "O171": "H173 0.96, Hf73 2.06", "H172": "N100 1.03"}, "bader_charges_e": {"Hf64": 2.71, "Hf73": 2.67, "N100": -1.19, "O171": -1.26, "H172": 0.45}, "gap_eV": {"r²SCAN+rVV10": 3.65, "HSE06-D3(BJ)": 4.53}, "dipole_e_Å": 0.7}, {"state": "the surface after the step", "is": "a minimum", "lengths_Å": {"O171–Hf73": 2.22}, "bonded_neighbours_Å": {"Hf64": "O57 2.08, O58 2.08, O68 2.18, O81 2.21, O74 2.22, O171 2.25, O46 2.28", "Hf73": "O66 1.96, O51 1.99, O58 2.02, O171 2.22, O76 2.29, N130 2.29", "O171": "H173 0.96, Hf73 2.22, Hf64 2.25"}, "bader_charges_e": {"Hf64": 2.74, "Hf73": 2.69, "O171": -1.3}, "gap_eV": {"r²SCAN+rVV10": 3.64, "HSE06-D3(BJ)": 4.45}, "band_edges_from_the_vacuum_eV": {"r²SCAN+rVV10": {"highest_filled": -4.66, "lowest_empty": -1.02}, "HSE06-D3(BJ)": {"highest_filled": -5.24, "lowest_empty": -0.79}}, "dipole_e_Å": 0.72, "other_bonds_since_the_reactants": "Hf64–O171 formed"}, {"state": "the leaving gas", "is": "a molecule of C₄H₁₁N", "lengths_Å": {"H172–N100": 1.01}, "bonded_neighbours_Å": {"N100": "H110 1.01, H172 1.01, C99 1.46", "H172": "N100 1.01"}, "bader_charges_e": {"N100": -1.04, "H172": 0.34}, "homo_lumo_gap_eV": {"r²SCAN+rVV10": 5.49, "HSE06-D3(BJ)": 5.98}}], "positions_Å": {"the saddle": "O46 2.82 10.19 12.55; O51 3.55 13.59 15.56; O57 0.46 9.90 13.72; O58 4.13 11.04 14.59; Hf64 2.26 10.13 14.74; O66 6.31 12.67 15.17; O68 3.02 8.12 14.23; Hf73 4.73 12.16 16.24; O74 1.29 12.02 15.09; O76 6.30 10.51 16.64; O81 0.93 8.54 15.83; C96 0.76 9.57 21.38; C97 0.68 10.27 20.03; C98 1.75 9.79 19.06; C99 1.76 10.60 17.77; N100 2.92 10.33 16.89; H101 -0.07 9.85 22.04; H102 0.74 8.48 21.26; H103 1.69 9.82 21.89; H104 -0.31 10.12 19.58; H105 0.78 11.35 20.18; H106 1.58 8.73 18.82; H107 2.73 9.85 19.56; H108 0.81 10.44 17.25; H109 1.78 11.67 18.03; H110 3.22 9.36 17.04; N130 5.30 13.94 17.59; O171 4.52 11.51 18.51; H172 3.93 10.81 18.05; H173 5.37 11.08 18.69", "the surface after the step": "O46 2.79 10.19 12.55; O51 3.56 13.62 14.93; O57 0.45 9.91 13.73; O58 4.16 10.89 14.54; Hf64 2.24 10.09 14.76; O66 6.25 12.73 15.06; O68 3.01 8.12 14.24; Hf73 4.58 12.26 15.96; O74 1.24 12.05 15.10; O76 6.17 10.76 16.66; O81 0.98 8.64 15.86; N130 4.92 13.78 17.64; O171 3.09 10.80 16.72; H173 2.47 10.82 17.45"}, "notes_on_the_results": {"doubts": ["Its top has no imaginary vibration among the atoms that were moved, so it's very flat, or needs more of the face to move.", "The path's start lies 0.87 eV above the adsorbed complex. No path up to it was converged, so a higher saddle may lie there.", "Another proposed path, which might be lower, came to nothing in DFT. A fragment took another site first."]}}], "rates": {"about": "Rates are by transition-state theory, from each named method's energies on r²SCAN+rVV10's structures, with a value for each temperature. The spread is the range of the methods' logarithms. rev-vdW-DF2 and optB88-vdW are close kin, so their agreement shows little. Gases are ideal, with their translation, rigid rotation, symmetry number and spin. Calculated vibrations are r²SCAN+rVV10's harmonic ones, of the whole molecule and of the surface's light atoms that it engages. A small imaginary one counts as real, and any under 50 cm⁻¹ is raised to that. Every site is taken to cover 0.2 nm², to match the calculated one, to ignore its neighbours and to trap each molecule that strikes it while it's empty. Desorption follows from that by detailed balance. “At once” marks a constant over kT/h, about 10¹³ s⁻¹, where this theory fails and no spread is given. A reaction's rate is how fast an unreacted site is converted for good, if that were its only reaction. A layer's group that leaves as a molecule counts as lost only once it's in the gas. The rate includes the wait for a molecule, so it can't exceed the collisions, and methods that all reach that limit may still differ on the barrier. Tunnelling, other conformers and a weakly bound molecule's free gliding are left out, so the spread isn't the whole error. These are single steps on an ideal face, and not rates of growth. Where a top has no imaginary vibration, its softest one is taken as the reaction's.", "celsius": [150, 250, 350, 450], "gas_pressure_Pa": 10, "log10_collisions_with_a_site_per_second": [4.8, 4.7, 4.7, 4.7], "the_whole_molecule": {"vibrations": "calculated", "entropy_of_adsorption_J_per_mol_K_at_250_C_and_1_bar": -162, "desorption": {"log10_prefactor_per_second_at_250_C": 17.0, "arrhenius_activation_energy_eV_at_250_C": {"r²SCAN+rVV10": 0.81, "rev-vdW-DF2": 0.69, "optB88-vdW": 0.74, "HSE06-D3(BJ)": 0.73, "ωB97M-V": 0.68}, "log10_rate_constant_per_second": {"r²SCAN+rVV10": [7.3, 9.1, 10.4, 11.3], "rev-vdW-DF2": [8.7, 10.3, 11.3, 12.1], "optB88-vdW": [8.2, 9.8, 11.0, 11.8], "HSE06-D3(BJ)": [8.2, 9.9, 11.0, 11.8], "ωB97M-V": [8.8, 10.4, 11.4, 12.2], "spread": [1.5, 1.3, 1.0, 0.9]}}, "log10_share_of_sites_taken_if_it_did_not_react": {"r²SCAN+rVV10": [-2.5, -4.4, -5.7, -6.6], "rev-vdW-DF2": [-3.9, -5.5, -6.6, -7.4], "optB88-vdW": [-3.4, -5.1, -6.3, -7.1], "HSE06-D3(BJ)": [-3.4, -5.2, -6.3, -7.2], "ωB97M-V": [-4.0, -5.6, -6.7, -7.5], "spread": [1.5, 1.2, 1.0, 0.9]}}, "reactions": [{"equation": "C₄H₁₀N* + H₂O → BuNH₂ + OH*", "vibrations": "calculated", "over_its_transition_state_from_the_bound_molecule": {"log10_prefactor_per_second_at_250_C": 12.9, "arrhenius_activation_energy_eV_at_250_C": {"r²SCAN+rVV10": 0.99, "rev-vdW-DF2": 0.94, "optB88-vdW": 0.98, "HSE06-D3(BJ)": 1.02, "ωB97M-V": 1.02}, "log10_rate_constant_per_second": {"r²SCAN+rVV10": [1.1, 3.4, 4.9, 6.0], "rev-vdW-DF2": [1.7, 3.8, 5.3, 6.4], "optB88-vdW": [1.3, 3.5, 5.1, 6.2], "HSE06-D3(BJ)": [0.8, 3.1, 4.7, 5.8], "ωB97M-V": [0.9, 3.2, 4.7, 5.9], "spread": [0.9, 0.7, 0.6, 0.6]}}, "log10_reverse_rate_constant_per_second": {"r²SCAN+rVV10": [2.4, 4.5, 5.9, 6.9], "rev-vdW-DF2": [3.9, 5.7, 6.9, 7.7], "optB88-vdW": [3.6, 5.4, 6.6, 7.5], "HSE06-D3(BJ)": [2.4, 4.4, 5.8, 6.9], "ωB97M-V": [2.2, 4.3, 5.7, 6.7], "spread": [1.7, 1.4, 1.2, 1.0]}, "desorption_of_its_by_product": {"log10_rate_constant_per_second": {"r²SCAN+rVV10": [11.9, "at once", "at once", "at once"], "rev-vdW-DF2": ["at once", "at once", "at once", "at once"], "optB88-vdW": [11.9, "at once", "at once", "at once"], "HSE06-D3(BJ)": [11.9, "at once", "at once", "at once"], "ωB97M-V": [12.0, "at once", "at once", "at once"]}}, "log10_chance_that_a_colliding_molecule_reacts_before_it_leaves": {"r²SCAN+rVV10": [-6.1, -5.7, -5.4, -5.2], "rev-vdW-DF2": [-7.0, -6.4, -6.0, -5.7], "optB88-vdW": [-6.8, -6.3, -5.9, -5.6], "HSE06-D3(BJ)": [-7.5, -6.8, -6.4, -6.0], "ωB97M-V": [-7.9, -7.2, -6.7, -6.3], "spread": [1.8, 1.5, 1.3, 1.1]}, "log10_rate_per_site_per_second": {"r²SCAN+rVV10": [-1.3, -1.0, -0.7, -0.5], "rev-vdW-DF2": [-2.2, -1.7, -1.3, -1.1], "optB88-vdW": [-2.0, -1.6, -1.2, -1.0], "HSE06-D3(BJ)": [-2.7, -2.1, -1.7, -1.3], "ωB97M-V": [-3.2, -2.5, -2.0, -1.6], "spread": [1.9, 1.5, 1.3, 1.1]}}]}, "run_times": ["r²SCAN+rVV10 relaxation, with the learned potential PET-MAD choosing the steps, 5 runs (157 to 173 atoms): 64 to 413 s each on 16 vCPUs (AMD EPYC, Intel Xeon).", "r²SCAN+rVV10 single point, with a search for lower electronic states, 8 runs (157 to 173 atoms): 160 to 617 s each on 16 vCPUs (AMD EPYC, Intel Xeon).", "r²SCAN+rVV10 relaxation of a molecule in the DFT code, with the learned potential PET-MAD choosing the steps, 2 runs (3 to 16 atoms): 14 to 33 s each on 8 vCPUs (AMD EPYC).", "r²SCAN+rVV10 single point of a molecule in the DFT code, with a search for lower electronic states, 2 runs (3 to 16 atoms): 15 to 26 s each on 8 vCPUs (AMD EPYC).", "search for the step's paths with the learned potential PET-MAD and D3(BJ) (173 atoms): 7,384 s on 32 vCPUs (Intel Xeon).", "r²SCAN+rVV10 search for saddles and their ends in the DFT code, with the learned potential PET-MAD choosing the steps (173 atoms): 5,122 s on 16 vCPUs (Intel Xeon).", "anneals by molecular dynamics, and relaxations with a learned potential, and not DFT (157 atoms): 55 s on one shared H100.", "rev-vdW-DF2 single point of a molecule in the DFT code, with a search for lower electronic states, 2 runs (3 to 16 atoms): 9 to 26 s each on 8 vCPUs (AMD EPYC).", "optB88-vdW single point of a molecule in the DFT code, with a search for lower electronic states, 2 runs (3 to 16 atoms): 16 to 79 s each on 8 vCPUs (AMD EPYC, Intel Xeon).", "HSE06-D3(BJ) single point of a molecule in the DFT code, with a search for lower electronic states, 2 runs (3 to 16 atoms): 10 to 32 s each on 8 vCPUs (AMD EPYC).", "ωB97M-V single point of a molecule in the DFT code, with a search for lower electronic states, 2 runs (3 to 16 atoms): 44 to 77 s each on 8 vCPUs (AMD EPYC).", "rev-vdW-DF2 single point, with a search for lower electronic states (170 atoms): 83 s on 16 vCPUs (AMD EPYC).", "optB88-vdW single point, with a search for lower electronic states (170 atoms): 99 s on 16 vCPUs (AMD EPYC).", "HSE06-D3(BJ) single point, with a search for lower electronic states (170 atoms): 476 s on 16 vCPUs (AMD EPYC).", "ωB97M-V single point, with a search for lower electronic states (170 atoms): 1,890 s on 16 vCPUs (AMD EPYC).", "rev-vdW-DF2 single points on 4 structures in the DFT code, with a search for lower electronic states (173 atoms): 235 s on 16 vCPUs (AMD EPYC).", "optB88-vdW single points on 4 structures in the DFT code, with a search for lower electronic states (173 atoms): 281 s on 16 vCPUs (AMD EPYC).", "HSE06-D3(BJ) single points on 4 structures in the DFT code, with a search for lower electronic states (173 atoms): 2,246 s on 16 vCPUs (AMD EPYC).", "ωB97M-V single points on 4 structures in the DFT code, with a search for lower electronic states (173 atoms): 10,588 s on 16 vCPUs (Intel Xeon).", "r²SCAN+rVV10 force constants by finite differences in the DFT code, 11 runs (157 to 173 atoms): 276 to 3,363 s each on 16 vCPUs (AMD EPYC, Intel Xeon).", "r²SCAN+rVV10 force constants by finite differences in the DFT code, 2 runs (3 to 16 atoms): 57 to 849 s each on 8 vCPUs (AMD EPYC, Intel Xeon)."]}